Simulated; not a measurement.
{"formula": "Si7C", "space_group": "P-43m", "property": "plasma frequency and Fermi velocity", "method": {"name": "r²SCAN", "program": "The DFT code and BoltzTraP2 26.3.1", "known_error": "In our tests on 28 metals, its plasma frequencies missed the measured ones by 13% in the median and were mostly too high, most of all in the magnets Fe and FeSn, at 1.7 and 2.6 times the measured."}, "notes": ["BoltzTraP2 interpolated the bands from 168 irreducible k-points. The sums over the Fermi surface are at 300 K, without spin–orbit coupling. The plasma frequency is Drude's, unscreened. All electrons are taken to have one mean free path λ, which isn't calculated. Correlations that make electrons heavier are left out."], "caution": "Some of these results are doubtful; see the notes after them.", "values": {"plasma_frequency_eV": 0.67, "rms_fermi_velocity_1e5_m_per_s": 3.39, "resistivity_times_mean_free_path_1e-16_ohm_m2": 416}, "structure": {"cell": {"a": 5.172}, "sites": [["Si", "3c", 0, 0.5, 0.5], ["Si", "4e", 0.2249, 0.2249, 0.2249], ["C", "1a", 0, 0, 0]], "relaxed_in": "r²SCAN", "starting_structure": "an ordered model of a disordered alloy, made by putting other elements into a structure from the Materials Project or the Crystallography Open Database and relaxing it with the learned potential PET-OMat"}, "ground_state": {"method": "r²SCAN", "program": "dft", "energy_above_hull_meV_per_atom": 261, "magnetic_order": "none"}, "notes_on_the_results": {"notes": ["In this method it has few carriers, whose number rests on a slight overlap of the bands, so these figures are only rough."]}, "run_times": {"this_property": ["r²SCAN single point with band energies, 3 runs (8 atoms, 500 k-points): from 8 s (bands at 35 k-points) to 14 s (bands at 168 k-points) on 4 vCPUs (AMD EPYC), summing to 33 s.", "r²SCAN single point with band energies, 2 runs (8 atoms, 500 k-points, bands at 320 k-points): 8 to 9 s each on 16 vCPUs (AMD EPYC).", "BoltzTraP2, band interpolation and Boltzmann transport, 3 runs (8 atoms, 6 bands): from 3 s (70 irreducible k-points) to 5 s (168 irreducible k-points) on 4 vCPUs, summing to 12 s.", "Together these used 7.5 vCPU-minutes."]}}